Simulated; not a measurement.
{"formula": "RbLiNpCl6", "space_group": "P-31c", "property": "relaxed structure and formation energy", "method": {"name": "r²SCAN+rVV10", "program": "dft", "known_error": "On compounds of Pa to Cm in our tests, with or without rVV10, it missed over 50 measured formation enthalpies by 0.07 to 0.08 eV per atom and 147 volumes by 2.2% on average."}, "notes": ["A learned potential took the relaxation's first steps, and DFT finished it. No distortion of lower symmetry was looked for, except any that an order of spins or orbitals brings, so the crystal may be unstable against one.", "The values with spin–orbit coupling rest on a further run, with no atom moved and the spins started along c. All the others leave it out. With Pa to Cm we haven't tested the coupling's effect on the formation energy against measurement, and it can differ much between functionals and between programs.", "The hull is built from a list of measured and predicted phases of these elements, in the same method. Most of those were relaxed by a learned potential and then loosely by DFT, which in a few left the potential's cell as it was.", "In our tests the cohesive energies of Th to Cm missed by up to 1 eV per atom.", "The formation energy is relative to bcc Rb, bcc Li, α-Np and Cl₂ molecules.", "Our list of phases has no other structure of this formula, so none was compared.", "A partly filled 5f shell has several states in r²SCAN, and a calculation can end in one that is up to 0.1 eV per atom above the lowest, with another gap and another ranking of the magnetic orders.", "The moments on neptunium are the spins alone, without the orbital moment, which opposes the spin and is usually as large or larger. The real moments on neptunium, and their order, may be quite different, or they may vanish.", "Neptunium has no stable isotope, so this crystal is radioactive.", "With spin–orbit coupling a gap in r²SCAN+rVV10 is usually too narrow, so it needn't be nearer the real one than the gap without.", "r²SCAN+rVV10 can choose the wrong magnetic order, or give one to a crystal that really has none."], "caution": "Some of these results are doubtful; see the notes after them.", "structure": {"cell": {"a": 6.672, "c": 14.42}, "sites": [["Rb", "2b", 0, 0, 0], ["Li", "2c", "1/3", "2/3", 0.25], ["Np", "2d", "2/3", "1/3", 0.25], ["Cl", "12i", -0.005, 0.3638, 0.6472]], "relaxed_in": "r²SCAN+rVV10", "before_relaxation": {"source": "a calculated one from the Alexandria database", "space_group": "P-31c", "cell": {"a": 6.834, "c": 14.715}, "sites": [["Rb", "2b", 0, 0, 0], ["Li", "2c", "1/3", "2/3", 0.25], ["Np", "2d", "2/3", "1/3", 0.25], ["Cl", "12i", 0.0009, 0.3713, 0.6487]]}}, "values": {"formation_energy_eV_per_atom": -2.234, "energy_above_hull_meV_per_atom": 18, "cohesive_energy_eV_per_atom": 3.93, "band_gap_eV": 1.87, "gap_is_direct": false, "least_direct_gap_eV": 1.89, "density_g_per_cm3": 3.24, "volume_Å3_per_atom": 30.89, "magnetic_order": "ferromagnetic", "kind_of_order_is_decided_in_this_method": false, "net_moment_μB_per_formula_unit": 3.0, "formation_energy_with_spin_orbit_eV_per_atom": -2.232, "band_gap_with_spin_orbit_eV": 1.62, "dimensions_of_bonding": 3, "is_polar": false, "nearest_neighbours_Å": {"Li–Cl": 2.57, "Np–Cl": 2.61, "Rb–Cl": 3.24}, "neighbours": {"Rb": "6 Cl at 3.24 Å [RbCl₆ octahedron, angles 82 to 98°]", "Li": "6 Cl at 2.57 Å [LiCl₆ octahedron, angles 85 to 96°]", "Np": "6 Cl at 2.61 Å [NpCl₆ octahedron, angles 83 to 96°]", "Cl": "1 Li at 2.57 Å, 1 Np at 2.61 Å and 1 Rb at 3.24 Å"}, "shortest_distances_of_other_pairs_Å": {"Li–Np": 3.85}, "lowest_mixture_of_other_formulas": [{"formula": "Li2NpCl6", "space_group": "P-31m", "share_of_atoms": 0.5, "formation_energy_eV_per_atom": -2.167, "structure_is_by_analogy": true}, {"formula": "Rb2NpCl6", "space_group": "P6_3mc", "share_of_atoms": 0.5, "formation_energy_eV_per_atom": -2.336, "structure_is_by_analogy": true}], "energy_above_that_mixture_meV_per_atom": 18}, "notes_on_the_results": {"notes": ["The lowest orders that were compared lie within 1 meV per magnetic atom of each other, so in this method the crystal would order only below about 10 K, if at all, unless other pairs of spins couple more strongly.", "Through its 6 Cl, Li shares edges with 3 Np. Through its 6 Cl, Np shares edges with 3 Li. That count leaves out Rb.", "The magnetic order is undecided, since the lowest states are too close to rank with confidence.", "The band gap is indirect, from Γ to M. Both edges of the gap belong to the majority spin. The least direct gap within one spin lies at M. r²SCAN puts the filled 5f levels of neptunium too high and the empty ones too low, so the real gap may be much wider than r²SCAN's, as it was by 1.5 to 2 eV in our tests of three dioxides."]}, "run_times": {"relaxation_and_ground_state": ["The learned potential PET-OMat, first guess at the structure, which DFT may not use (18 atoms): 14 s on 4 vCPUs (AMD EPYC).", "r²SCAN+rVV10 single point, 7 runs (spin-polarised): from 21 s (18 atoms, 32 k-points) to 64 s (36 atoms, 16 k-points, light settings) on 16 vCPUs, summing to 4.7 min.", "r²SCAN+rVV10 single point, 3 runs (18 atoms, 32 k-points, light settings): from 41 s to 94 s (spin-polarised) on 4 vCPUs (Intel Xeon), summing to 3.6 min.", "r²SCAN+rVV10 relaxation (18 atoms, 32 k-points, spin-polarised, 6 steps): 2.0 min on 16 vCPUs (Intel Xeon).", "r²SCAN+rVV10 single point with band energies, 3 runs (18 atoms, spin-polarised): from 35 s (75 k-points, bands at 30 k-points) to 54 s (12 k-points, bands at 9 k-points) on 16 vCPUs, summing to 2.3 min.", "r²SCAN+rVV10+SOC single point with band energies, 2 runs (18 atoms, 12 k-points): 2.5 min (bands at 9 k-points) and 7.7 min (with a search for the band edges over many further k-points) on 16 vCPUs.", "Together these used 5.4 vCPU-hours."]}}